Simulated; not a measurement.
{"material": "amorphous Ge₂₉Si₁₃Te₄₂Se₁₆", "nominal_atomic_percent": {"Ge": 29.0, "Se": 16.0, "Si": 13.0, "Te": 42.0}, "how_its_cells_were_made": "A learned potential (a NEP) cooled 6 melts of about 100 atoms (starting temperature 1200 K) at 0.7 K/ps, under 0.3 GPa, and another, PET-MAD, annealed them. VASP, in r²SCAN+rVV10 without spin, then relaxed each glass's atoms and volume at 0 K. The melts were cooled under a load, which was chosen to bring six trial glasses near their measured densities. So fast a quench leaves more disorder than a real glass has, and the composition may really crystallise or unmix.", "cell": "Number 5 of 6. One cell's values scatter about the glass's.", "atoms_in_the_cell": {"Ge": 29, "Se": 16, "Si": 13, "Te": 42}, "structure": {"method": "A learned potential's quench, last relaxed in r²SCAN+rVV10 by our DFT code.", "cubic_cell_side_angstrom": 14.781, "positions_angstrom": {"Ge": [[8.83, 7.83, 1.13], [0.37, 9.17, 13.71], [10.88, 6.68, 5.35], [0.81, 11.63, 13.58], [7.93, 5.72, 2.04], [7.45, 4.33, 8.58], [12.63, 14.46, 2.15], [3.96, 2.52, 3.62], [2.78, 10.85, 2.1], [1.11, 0.19, 7.74], [2.83, 2.79, 5.97], [5.05, 8.76, 4.84], [7.73, 0.73, 10.29], [10.56, 9.78, 12.36], [1.38, 7.81, 0.74], [13.6, 8.97, 8.03], [13.78, 13.1, 14.67], [13.87, 5.17, 6.4], [5.36, 3.46, 9.56], [11.66, 6.26, 9.04], [1.26, 3.72, 10.57], [11.09, 14.3, 4.19], [4.16, 1.97, 8.01], [10.72, 3.03, 9.7], [13.92, 13.55, 8.44], [5.57, 11.76, 6.28], [1.74, 1.0, 13.65], [14.07, 11.98, 10.38], [7.18, 8.76, 12.99]], "Se": [[13.14, 0.72, 9.72], [13.36, 11.21, 1.66], [1.48, 12.82, 2.56], [11.49, 4.72, 7.01], [13.45, 9.67, 10.29], [0.2, 5.79, 1.13], [4.36, 10.36, 12.96], [6.71, 13.88, 6.53], [11.82, 0.75, 6.16], [6.25, 2.37, 11.47], [1.73, 1.45, 1.35], [10.07, 10.93, 14.49], [3.66, 7.29, 0.26], [8.79, 0.26, 3.94], [4.54, 0.13, 3.43], [1.43, 12.2, 11.33]], "Si": [[5.43, 11.09, 8.63], [11.84, 13.5, 7.19], [2.98, 14.42, 1.88], [13.31, 2.99, 0.01], [3.67, 8.14, 12.94], [11.41, 14.44, 10.72], [0.01, 4.59, 13.97], [9.2, 1.18, 1.9], [11.81, 9.92, 0.75], [4.87, 14.45, 7.77], [3.03, 11.41, 14.51], [5.54, 5.15, 5.41], [10.53, 3.1, 1.93]], "Te": [[13.35, 6.57, 4.29], [8.7, 2.12, 7.97], [0.01, 6.67, 8.39], [2.38, 1.12, 9.91], [0.07, 10.73, 6.56], [5.57, 7.11, 11.64], [7.26, 6.28, 6.89], [11.07, 4.11, 14.45], [2.25, 3.68, 13.16], [9.36, 7.26, 13.39], [0.22, 2.66, 6.62], [6.8, 9.4, 0.7], [5.63, 6.45, 3.19], [7.72, 10.09, 9.05], [6.86, 1.89, 1.14], [9.18, 5.28, 10.3], [4.98, 13.17, 9.99], [9.43, 4.47, 3.76], [7.4, 4.3, 14.69], [12.23, 12.51, 12.28], [2.49, 9.3, 6.5], [11.07, 8.56, 7.59], [2.92, 13.47, 6.45], [12.74, 8.21, 13.88], [5.06, 11.04, 3.39], [3.54, 5.27, 9.91], [7.94, 10.99, 11.71], [13.83, 1.12, 13.23], [7.39, 9.89, 5.71], [4.38, 13.51, 14.73], [1.5, 7.78, 11.78], [9.99, 1.4, 11.88], [13.41, 5.14, 11.96], [10.7, 8.68, 2.69], [3.1, 5.44, 5.96], [10.53, 14.39, 0.5], [6.12, 2.75, 5.27], [1.39, 8.9, 3.1], [12.93, 2.46, 2.57], [11.22, 11.92, 5.36], [3.84, 9.15, 8.9], [10.12, 13.1, 9.03]]}}, "density": {"method": "The volume that VASP's r²SCAN+rVV10 gave after the learned potential's quench.", "known_error": "It was about 4% under the measured density in 32 chalcogenide glasses and films.", "g_per_cm3": 4.68}, "thermal_conductivity": {"method": "Calculated by the harmonic theory of Allen and Feldman, in r²SCAN+rVV10 without spin, by our plane-wave PAW DFT code. That relaxed the cell's atoms again at its volume, to 0.003 eV/Å, and found its force constants by perturbation theory, at 300 eV and Γ. They were interpolated to 4×4×4 wavevectors. The long-ranged forces of the Born charges are left out in this cell, where the filled and empty levels at that k-point, which may be a defect's, lie within 0.5 eV, and the levels there are smeared by 0.05 eV. A mode's diffusivity sums its couplings to the others by the heat flux, and we gave that sum's delta function a Gaussian's standard deviation of 0.36 meV, which is four spacings of the lower half of the modes. The modes have Bose–Einstein statistics, and the structure is frozen at every temperature. Anharmonicity, the long free paths of sound waves, any electrons' heat and a film's interfaces are left out.", "known_error": "It usually reads low, and it failed its check on changes. For about 35 chalcogenide glasses and films at room temperature, it gave a median of about 0.75 of the measured value, and 0.6 to 1.15 for eight in ten. Most bulk selenides read about 0.7, as did Ge₂Sb₂Te₅, the best-measured film, while one laboratory's films and two Te-rich glasses mostly read high. It followed the changes among bulk Ge–Ga–Se glasses, but among like tellurides it did worse than assuming none. Other temperatures are unchecked, and many such glasses soften or crystallise below 600 K.", "at_300_k_w_per_m_k": 0.135, "along_x_y_and_z_at_300_k_w_per_m_k": [0.133, 0.141, 0.131], "by_temperature_w_per_m_k": {"100 K": 0.126, "150 K": 0.131, "200 K": 0.133, "250 K": 0.134, "300 K": 0.135, "400 K": 0.135, "500 K": 0.136, "600 K": 0.136}}, "run_times": ["r²SCAN+rVV10 relaxation, perturbation theory and Allen–Feldman sums in our DFT code (100 atoms): 1,142 s on 16 vCPUs (AMD EPYC)."]}